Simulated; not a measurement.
{"fragment": "SiO", "formula": "SiO", "face": "Ru(0001)", "about": "Part of a network of reactions for the thermal atomic layer deposition of Ru on itself. The slab was cut from the crystal at rev-vdW-DF2's lattice (a = 2.711, c = 4.276 Å), and is 6.4 Å thick, with its lowest 50% of atoms held. In rev-vdW-DF2's tests of this slab with Cl, CO and an adatom, a finer k-mesh than the energies' moved an energy of adsorption by up to 0.01 eV (0.5%), a wider cell (where the site was the same) by 0.01 eV (0.6%), and more held layers by 0.07 eV (3.3%), where the percentages are of those energies' mean size.", "method": "Plane-wave PAW DFT. rev-vdW-DF2 made the structures and vibrations, from starts that learned potentials proposed, and r²SCAN+rVV10, optB88-vdW and RPBE are single points on those structures. optB88-vdW is close kin to rev-vdW-DF2, so their agreement shows little, and RPBE has no dispersion, so it binds large fragments too weakly. A star marks what is adsorbed. Each fragment is alone in its cell on a clean face, where a film that grows is crowded and rough. Energies are electronic, with no zero-point energy unless they say so. The slab is Ru64, with its lowest 32 atoms held, in a cell of 1.02 nm² by 22.5 Å, with a dipole correction. Its k-mesh is 2×2 shifted for structures and 3×3 shifted for energies, which are extrapolated from a Gaussian smearing of 0.2 eV. Each energy had a search for lower electronic states. rev-vdW-DF2's also tested for a magnet, and the other methods have spin only where it found one. Free molecules and solids were relaxed in rev-vdW-DF2 too, in cells and meshes of their own, and each method has one cutoff for them and the slab. Atoms count as bonded within 1.22 times the sum of their covalent radii plus 0.1 Å, and hollows of different stacking aren't told apart. Wavenumbers are with the slab held still, so by the reduced mass the stretch of a bond to one of its atoms is too low, by up to about half where that atom is much the lighter.", "search": "The learned potential PET-MAD relaxed 40 starts, which were made by docking it at random sites. It then tried 16 changes to the lowest. Another learned potential relaxed 48 more starts. DFT relaxed 5 of the proposed structures.", "known_errors": ["Against 9 binding energies of H, O and small molecules on Ru, Rh and Ir, derived from measurements, the mean absolute error was 0.33 eV (29% of the mean size) in rev-vdW-DF2, 0.49 (43%) in r²SCAN+rVV10, 0.33 (29%) in optB88-vdW and 0.29 (25%) in RPBE. In rev-vdW-DF2, all of them were too strong. RPBE's error is mostly that of NH₃ and two alkanes, which it binds too weakly or not at all. In rev-vdW-DF2, 7 differences between them of over 0.2 eV (0.61 on average) were 25% off, and 100% had the right sign. So rev-vdW-DF2 missed our pass mark (0.2 eV and 25%, with differences under 50% off and 85% right in sign). Trends between faces are barely tested. No measured case had a halogen, a precursor or a large ligand, or was on Mo or a compound.", "No measured case had B, Si, P, a bare cluster or a C–C scission, and the error in an energy of formation grows with each atom.", "A random 75 early fragments were searched again, about three times as hard and from another seed. In rev-vdW-DF2 that found a state over 0.1 eV lower (3% of a mean formation energy) in 6 of them, by at most 0.8 eV. The larger ones among them had had about 50 to 65 starts on PET-MAD, where later ones have 112."], "adsorption_energy_eV": {"reaction": "SiO(g) → SiO*", "rev-vdW-DF2": -2.79, "r²SCAN+rVV10": -3.29, "optB88-vdW": -2.68, "RPBE": -2.14, "range": "1.15 eV, 42% of their mean size (0.61 eV without RPBE)", "signs": "agree"}, "formation_energy_eV": {"reaction": "H2O(g) + SiH4(g) → SiO* + 3 H2(g)", "rev-vdW-DF2": -1.48, "r²SCAN+rVV10": -1.53, "optB88-vdW": -1.45, "RPBE": -0.79, "range": "0.74 eV, 56% of their mean size (0.08 eV without RPBE)", "signs": "agree"}, "desorption": {"about": "Whole, by detailed balance with an ideal gas, assuming that every collision sticks with no barrier, on 15 sites a nm². It may react sooner. The adsorbate's atoms vibrate harmonically on a rigid slab, with imaginary modes and those under 50 cm⁻¹ raised to that, which understates the entropy of what is loosely bound.", "°C": [200, 300, 400], "rev-vdW-DF2_zero_point_change_on_adsorbing_eV": 0.05, "free_energy_of_adsorption_at_10_Pa_eV": {"rev-vdW-DF2": [-1.57, -1.32, -1.08], "r²SCAN+rVV10": [-2.07, -1.82, -1.58], "optB88-vdW": [-1.46, -1.21, -0.97], "RPBE": [-0.92, -0.68, -0.44]}, "log10_rate_constant_per_s": {"rev-vdW-DF2": [-12.6, -7.6, -4.1], "r²SCAN+rVV10": [-17.9, -12.0, -7.8], "optB88-vdW": [-11.5, -6.6, -3.3], "RPBE": [-5.8, -1.9, 0.7], "range": [12.1, 10.1, 8.5], "range_without_RPBE": [6.4, 5.4, 4.5]}}, "in_rev-vdW-DF2": {"bonded": "O to 1 Ru; Si to 3 Ru", "bonds_to_the_slab_Å": {"O1–Ru(s)": [2.12], "Si2–Ru(s)": [2.38, 2.38, 2.5]}, "own_bonds_Å": {"O1–Si2": 1.63}, "bader_charge_e": -0.05, "bader_charges_e": {"O1": -1.29, "Si2": 1.24}, "work_function_eV": {"clean": 5.3, "with_it": 5.36}, "d_band_centre_of_the_bonded_atoms_when_clean_eV": -1.46, "largest_move_of_a_slab_atom_Å": 0.11, "wavenumbers_cm-1": "121 171 198 281 304 861", "poses_and_their_eV_above_it_on_the_structures_mesh": [["O to 1 Ru; Si to 3 Ru", 0.0], ["O to 1 Ru; Si to 3 Ru", 0.12], ["Si to 3 Ru", 0.14], ["Si to 3 Ru", 0.2]], "structure_Å": "O1 0.00 0.00 2.13; Si2 -1.38 0.80 1.80; Ru(s) 0.15 -0.08 0.03; Ru(s) -1.27 2.40 0.04; Ru(s) -2.72 -0.10 0.04"}, "run_times": ["a search for a fragment's poses with the learned potential PET-MAD (66 atoms): 60 s on 16 vCPUs (AMD EPYC).", "relaxations with a learned potential, and not DFT (66 atoms): 6 s on one shared H100.", "rev-vdW-DF2 relaxation of a slab, 6 runs (64 to 66 atoms): 29 to 60 s each on 16 vCPUs (AMD EPYC).", "rev-vdW-DF2 single point on a slab, with a search for lower electronic states, 3 runs (64 to 66 atoms): 16 to 310 s each on 16 vCPUs (AMD EPYC).", "r²SCAN+rVV10 single point on a slab, with a search for lower electronic states, 2 runs (64 to 66 atoms): 104 to 130 s each on 16 vCPUs (AMD EPYC).", "optB88-vdW single point on a slab, with a search for lower electronic states, 2 runs (64 to 66 atoms): 32 to 39 s each on 16 vCPUs (AMD EPYC).", "RPBE single point on a slab, with a search for lower electronic states, 2 runs (64 to 66 atoms): 24 to 46 s each on 16 vCPUs (AMD EPYC).", "rev-vdW-DF2 force constants of an adsorbate by finite differences in the DFT code (66 atoms): 115 s on 16 vCPUs (AMD EPYC)."]}